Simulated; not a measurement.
{"formula": "La4Rh8P9", "space_group": "Cmcm", "property": "relaxed structure and formation energy", "method": {"name": "r²SCAN", "program": "dft", "known_error": "On compounds other than oxides and halides in our tests, it missed measured formation enthalpies by 0.06 eV per atom and volumes by 1.6% on average. Its competing phases and elements may have used one too. Put on one zero, their energies agreed within 0.13 meV per atom in nine of ten, but about one magnetic run in fifty ended in another state."}, "notes": ["A learned potential took the relaxation's first steps, and DFT finished it. No distortion of lower symmetry was looked for, except any that an order of spins or orbitals brings, so the crystal may be unstable against one.", "The hull is built from a list of measured and predicted phases of these elements, in the same method. Most of those were relaxed by a learned potential and then loosely by DFT, which in a few left the potential's cell as it was.", "In our tests the cohesive energies of 22 transition metals missed by 0.4 eV per atom on average, and a compound carries its elements' errors in proportion.", "The states at the Fermi level are averaged over about 0.1 eV.", "A label such as La1 counts that element's sites, in the structure's order.", "The formation energy is relative to double hcp La, fcc Rh and black P (measured enthalpies usually start from red P or else from white P, which lies higher).", "Our list of phases has no other structure of this formula, so none was compared."], "structure": {"cell": {"a": 13.069, "b": 19.027, "c": 5.789}, "sites": [["La", "4c", 0, 0.1115, 0.25], ["La", "4c", 0, 0.6398, 0.25], ["La", "8g", 0.2252, 0.3644, 0.25], ["Rh", "4c", 0, 0.2914, 0.25], ["Rh", "4c", 0, 0.8159, 0.25], ["Rh", "8e", 0.1807, 0, 0], ["Rh", "8e", 0.3944, 0, 0], ["Rh", "8g", 0.2433, 0.6968, 0.25], ["P", "4c", 0, 0.4272, 0.25], ["P", "8g", 0.0798, 0.9362, 0.25], ["P", "8g", 0.2176, 0.5705, 0.25], ["P", "16h", 0.1242, 0.2408, 0.5021]], "relaxed_in": "r²SCAN", "before_relaxation": {"source": "a measured one from the Crystallography Open Database", "space_group": "Cmcm", "cell": {"a": 13.031, "b": 18.932, "c": 5.767}, "sites": [["La", "4c", 0, 0.1106, 0.25], ["La", "4c", 0, 0.6395, 0.25], ["La", "8g", 0.2245, 0.3649, 0.25], ["Rh", "4c", 0, 0.2918, 0.25], ["Rh", "4c", 0, 0.8162, 0.25], ["Rh", "8e", 0.181, 0, 0], ["Rh", "8e", 0.3943, 0, 0], ["Rh", "8g", 0.2434, 0.6968, 0.25], ["P", "4c", 0, 0.4261, 0.25], ["P", "8g", 0.0799, 0.9364, 0.25], ["P", "8g", 0.2175, 0.571, 0.25], ["P", "16h", 0.1239, 0.2404, 0.5022]]}}, "values": {"formation_energy_eV_per_atom": -1.217, "energy_above_hull_meV_per_atom": 0, "cohesive_energy_eV_per_atom": 5.49, "band_gap_eV": 0.0, "states_at_fermi_level_per_eV_per_atom": 0.4, "unenhanced_sommerfeld_coefficient_mJ_per_K2_per_mol_of_atoms": 0.94, "density_g_per_cm3": 7.65, "volume_Å3_per_atom": 17.14, "magnetic_order": "none", "dimensions_of_bonding": 3, "is_polar": false, "nearest_neighbours_Å": {"P–P": 2.09, "Rh–P": 2.3, "La–P": 2.89, "La–Rh": 3.13}, "neighbours": {"La1": "9 Rh at 3.21 to 3.73 Å and 12 P at 3.21 to 3.77 Å", "La2": "8 P (2 at 3.13, 4 at 3.14 and 2 at 3.16 Å) and 9 Rh at 3.18 to 3.36 Å", "La3": "8 P at 2.89 to 3.18 Å and 8 Rh at 3.13 to 3.35 Å [1 more P at 3.92 Å]", "Rh1": "5 P (4 at 2.39 and 1 at 2.58 Å) and 5 La (2 at 3.18, 2 at 3.25 and 1 at 3.42 Å) [distorted RhP₅ square pyramid]", "Rh2": "6 P (4 at 2.42 and 2 at 2.52 Å) and 3 La (2 at 3.21 and 1 at 3.35 Å)", "Rh3": "4 P (2 at 2.30 and 2 at 2.38 Å), 3 Rh (1 at 2.79 and 2 at 2.89 Å) and 4 La (2 at 3.20 and 2 at 3.49 Å) [RhP₄ tetrahedron, angles 104 to 114°]", "Rh4": "4 P (2 at 2.43 and 2 at 2.46 Å), 4 Rh (1 at 2.76, 1 at 2.79 and 2 at 2.89 Å) and 4 La (2 at 3.33 and 2 at 3.35 Å) [RhP₄ tetrahedron]", "Rh5": "5 P (2 at 2.41 and 3 at 2.43 Å), 5 La at 3.13 to 3.73 Å and 2 Rh at 3.54 Å", "P1": "5 Rh (4 at 2.43 and 1 at 2.58 Å) and 4 La (2 at 3.16 and 2 at 3.18 Å)", "P2": "1 P at 2.09 Å, 3 Rh (2 at 2.30 and 1 at 2.52 Å) and 4 La (1 at 2.89, 2 at 3.21 and 1 at 3.49 Å)", "P3": "5 Rh (2 at 2.38, 1 at 2.43 and 2 at 2.46 Å) and 4 La (1 at 3.13, 2 at 3.15 and 1 at 3.77 Å)", "P4": "4 Rh at 2.39 to 2.43 Å and 4 La at 3.07 to 3.29 Å"}, "lowest_mixture_of_other_formulas": [{"formula": "Rh2P", "space_group": "Fm-3m", "share_of_atoms": 0.524, "formation_energy_eV_per_atom": -0.844, "structure_is_from": "the Materials Project"}, {"formula": "LaP", "space_group": "Fm-3m", "share_of_atoms": 0.381, "formation_energy_eV_per_atom": -1.823, "structure_is_from": "the Materials Project"}, {"formula": "RhP2", "space_group": "P2_1/c", "share_of_atoms": 0.095, "formation_energy_eV_per_atom": -0.741, "structure_is_from": "the Materials Project"}], "energy_above_that_mixture_meV_per_atom": -10}, "measured": ["Measured at an unlisted temperature: a = 13.031 Å, b = 18.932 Å and c = 5.767 Å (Pfannenschmidt et al., Inorganic Chemistry, 2011; COD 4324796). The relaxed volume is 1.2% larger. In the measured cell, the relaxed fractional coordinates put every atom within 0.03 Å of its measured place.", "Measured: volume 16.94 Å³/atom (293 K, diffraction)."], "notes_on_the_results": {"notes": ["The relaxed crystal is itself among the listed phases, one from the Materials Project, and the Materials Project or the COD lists a sample in its space group.", "No lower state came from starting with parallel or opposed spins. The relaxation ended with a net 0.19 μB in its cell of 42 atoms, which counts as only a trace, so the final run had no spin."]}, "run_times": {"relaxation_and_ground_state": ["The learned potential PET-MAD, first guess at the structure, which DFT may not use (42 atoms): 10 s on 4 vCPUs (AMD EPYC).", "r²SCAN single point, 12 runs: from 17 s (42 atoms, 54 k-points, light settings) to 8.4 min (84 atoms, 24 k-points, spin-polarised, light settings) on 16 vCPUs, summing to 19 min.", "r²SCAN relaxation, 2 runs (42 atoms, 72 k-points, spin-polarised, 6 steps): 3.0 to 3.3 min each on 16 vCPUs (AMD EPYC).", "r²SCAN single point with band energies (42 atoms, 72 k-points, bands at 75 k-points): 86 s on 16 vCPUs (AMD EPYC).", "Together these used 7.1 vCPU-hours."]}}